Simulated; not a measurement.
{"formula": "Rb4SnO4", "space_group": "P-1", "property": "Mössbauer parameters", "of": {"nucleus": "119Sn"}, "method": {"name": "r²SCAN", "program": "dft", "known_error": "In our tests its isomer shifts missed 27 measured ones by 0.12 mm/s on average, and its splittings were typically a quarter off, and too large for tin(II)."}, "notes": ["The parameters are for atoms at rest. Velocities are for the γ ray of 23.87 keV. The splitting has the sign of eQVzz, for the excited level's tabulated quadrupole moment Q of −132 mb (Stone, IAEA, INDC(NDS)-0833, 2021).", "The isomer shift is against CaSnO₃ or SnO₂, from the density at the nucleus by a straight line that is fitted to the measured shifts of 27 sites. How well it ranks similar crystals hasn't been tested.", "Spin–orbit coupling is left out, which can move the gradients at and beside Sn. In our tests it moved some heavy elements' by next to nothing, and Bi's in Bi₂Se₃ by over half.", "The remaining notes are on the crystal's structure and ground state.", "The gap in r²SCAN is typically 20 to 30% too narrow, by our tests."], "values": {"sites": {"Sn": {"isomer_shift_mm_per_s": 0.65, "quadrupole_splitting_mm_per_s": 0.3, "Vzz_1e21_V_per_m2": -3.39, "asymmetry": 0.73, "Vzz_axis": "at 28° to its shortest bond (to O)"}}}, "structure": {"cell": {"a": 6.787, "b": 6.816, "c": 10.127, "alpha": 71.57, "beta": 79.09, "gamma": 66.5}, "sites": [["Rb", "2i", 0.2139, 0.4658, 0.1217], ["Rb", "2i", 0.2371, 0.2633, 0.5318], ["Rb", "2i", 0.2572, 0.9114, 0.3374], ["Rb", "2i", 0.278, 0.0065, 0.9426], ["Sn", "2i", 0.2747, 0.6564, 0.7475], ["O", "2i", 0.039, 0.7999, 0.8745], ["O", "2i", 0.1266, 0.6632, 0.5957], ["O", "2i", 0.4497, 0.3529, 0.8505], ["O", "2i", 0.4613, 0.8348, 0.6881]], "relaxed_in": "r²SCAN", "starting_structure": "a measured one from the Crystallography Open Database"}, "ground_state": {"method": "r²SCAN", "program": "dft", "energy_above_hull_meV_per_atom": 0, "magnetic_order": "none"}, "notes_on_the_results": {"notes": ["By Löwdin's projections, Sn's valence shell holds 0.92 s and 1.67 p electrons, of which the p orbital along the axis of Vzz holds 0.55 electrons, and the two across it 0.56 each on average. These counts move charge from anions to cations, so they compare only between sites with like neighbours, and to about 0.03 electron. In our tests an imbalance of under 0.2 electron followed the gradient poorly. In a few test crystals an s electron was worth about +3.6 mm/s of shift, and a p electron −0.4."]}, "run_times": {"this_property": ["r²SCAN single point with electric field gradients (18 atoms, 120 k-points): 12 s on 16 vCPUs (AMD EPYC).", "r²SCAN single point (18 atoms, 120 k-points): 24 s on 16 vCPUs (AMD EPYC).", "Together these used 9.6 vCPU-minutes."]}}